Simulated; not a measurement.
{"formula": "Ag3CuS2", "space_group": "I4_1/amd", "property": "the band gap in LAK, TASK, mTASK or HLE17, semilocal stand-ins for a hybrid", "method": {"name": "a meta-GGA made for gaps, starting from the crystal as relaxed in r²SCAN", "program": "VASP 6.6.1", "settings": {"functional": "TASK"}, "run_in": "TASK", "in_general": "Each meta-GGA is self-consistent on the ground state's structure and magnetic order, without spin–orbit coupling. Against measured gaps, our mean signed errors for s–p semiconductors and for insulators over 4.5 eV were: TASK +0.1 and −0.5 eV, mTASK +0.4 and +0.5, LAK −0.2 and −2.4, HLE17 −0.3 and −1.7, and r²SCAN −0.6 and −2.5. All were low for oxides with empty d shells, and TASK averaged −0.7 in oxides and fluorides. VASP gives the levels, and our own scripts find the band edges. Any check in GPAW calls Libxc through a wrapper of our own for LAK and HLE17, and makes some of its PAW files afresh."}, "structure": {"origin_choice": 2, "cell": {"a": 8.537, "c": 12.064}, "sites": [["Ag", "8c", 0, 0, 0], ["Ag", "16g", 0.3153, 0.5653, 0.875], ["Cu", "8e", 0, 0.25, 0.2245], ["S", "16h", 0, -0.0023, 0.2131]], "relaxed_in": "r²SCAN", "starting_structure": "a measured one from the Crystallography Open Database"}, "values": {"band_gap_in_TASK_in_eV": 0.91, "excess_of_the_least_direct_gap_over_the_band_gap_in_TASK_in_eV": 0}, "notes_on_the_results": {"notes": ["Band gap in TASK, by VASP, on the structure that r²SCAN gave: 0.91 eV, direct, at Γ.", "Band gap in r²SCAN itself, by our DFT code in the ground state: 0.47 eV, direct, at Γ."]}, "run_times": {"this_calculation": ["VASP, TASK ground state and band-edge search (24 atoms, 75 k-points): 54 min on 16 vCPUs (AMD EPYC)."]}}